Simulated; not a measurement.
{"compound": "Ga(C11H24NOS)3", "formula": "C33H72GaN3O3S3", "g_per_mol": 724.9, "ligands_with_charges_guessed_from_their_bond_lengths": {"C11H24NOS": "CCN(CC)CC([O-])CSC(C)(C)C, bound 1 by 1 O, 2 by 1 N and 1 O"}, "crystal": "The start is a measured structure (at 100 K, Barth et al., 2015, doi:10.1039/c5dt02777b; COD 7036221). As it's used here, it's in P-1 and is made of molecules, with 2 C33H72GaN3O3S3 in a primitive cell.", "method": "Plane-wave PAW DFT in VASP 6.6.1, at 520 eV, without spin–orbit coupling. rev-vdW-DF2 relaxed the crystal, with its cell and in its starting symmetry unless a mode at Γ proved clearly unstable, and the free molecule. r²SCAN-D4, r²SCAN+rVV10 and, in all but the dearest crystals, PBE0-D4 are single points on those structures. The compound is taken to stay this crystal and to evaporate whole: melting, other crystal forms, the loss of a ligand and decomposition weren't calculated, so a value doesn't show that it can be sublimed. Each molecule is in a cube that keeps it over 9 Å from its images, with a dipole correction. The crystal's k-mesh is 2×2×1 for its energies, in a primitive cell of 10.7×12.7×17.1 Å, and repeats over at least 10.5 Å for its relaxation. PBE0's exact exchange is cut off at 7 Å in both phases. No larger or smaller molecule was tried in the vapour. Its vibrations weren't calculated, so it has no vapour pressure, and the crystal's stability is untested.", "known_errors": ["In a check against measurements, rev-vdW-DF2 met our marks for enthalpies and temperatures, but missed our mark for changes between like compounds. They're mostly halides, carbonyls, cyclopentadienyls and β-diketonates, with no amide or alkoxide. Some vibrations, single points and gases' shapes were redone after its first scores.", "On 69 measured crystals the enthalpy's mean error was 13% in rev-vdW-DF2, 13% in r²SCAN-D4, 19% in r²SCAN+rVV10 and 11% in PBE0-D4, with biases of +8%, +3%, +17% and +3%. Part of that is the measurements', as two of one compound differ by 13% on average, in the 39 that have several. In rev-vdW-DF2 the change between 92 like pairs was off by 14 kJ/mol (81% of its mean size), with the right sign in 40 of the 53 changes of 10 kJ/mol or more.", "On 29, the kelvins at which a measured pressure is reached were off by 8%, 12%, 8% and 12%, in that order of methods, and the pressures by a mean 1.0, 1.6, 1.0 and 1.7 powers of ten. For the 16 metal-organics, hypothetical packings included, log10 of the calculated pressure over the measured one averaged +1.2, +1.9, +0.1 and +2.4, and 9 M(acac)3's entropies of sublimation were 12 to 20% too high, which r²SCAN+rVV10's high enthalpies offset.", "Hypothetical packings were off by 24% in 25 enthalpies and 15% in 6 temperatures, in rev-vdW-DF2. The worst temperature, ZrBr4's, was off by -44%.", "A second DFT program, our DFT code, repeated 44 early crystals' static energies on the same structures. It differed by a mean 1.5% in r²SCAN+rVV10, but was always lower in rev-vdW-DF2: by 4 to 7% for compounds with carbon, and by up to 18% for halides.", "In small crystals, 680 eV (six tested) or finer grids (five) moved the static energies by 0.6% at most. Another 3 Å on the least vacuum and the mesh's least repeat (eleven) moved them by up to 0.3%, or 2% in SbI3. A larger cell for the vibrations moved six crystals' entropies by up to 1.6%, and their lowest optical modes by up to 7%, but in 39 whose first cell had forces of over 0.04 eV/Å it moved the entropy by up to 6%, and in 17 of those a low mode by 10 to 58%. ", "For a random 30 early molecules of over 35 atoms, a longer search of the gas's shapes, from another seed, gained at most 0.6 kJ/mol (0.3% of the static energy). "], "spin": {"net_unpaired_electrons": "0", "about": "No other spin of the crystal's own molecule was calculated."}, "sublimation": [{"change": "Ga(C11H24NOS)3, crystal → Ga(C11H24NOS)3, gas", "static_energy_kJ_per_mol": {"rev-vdW-DF2": 213.2, "r²SCAN-D4": 182.5, "r²SCAN+rVV10": 216.0, "PBE0-D4": 173.3, "range": "42.7 kJ/mol, 22% of their mean size"}, "enthalpy_at_298_K_kJ_per_mol_guessed_as_2RT_less": {"rev-vdW-DF2": 208.2, "r²SCAN-D4": 177.6, "r²SCAN+rVV10": 211.0, "PBE0-D4": 168.3, "range": "42.7 kJ/mol, 22% of their mean size"}}], "parts_of_the_first_static_energy_kJ_per_mol": {"parting_the_rigid_molecules_in_rev-vdW-DF2": 225.1, "their_relaxing_in_the_gas_in_rev-vdW-DF2": -11.9, "the_D4_term_of_r²SCAN-D4": 130.1, "the_D4_term_of_PBE0-D4": 200.3}, "in_rev-vdW-DF2": {"mean_bonds_Å": {"measured": {"Ga–O": 1.857, "Ga–N": 2.227}, "relaxed_crystal": {"Ga–O": 1.868, "Ga–N": 2.221}, "gas": {"Ga–O": 1.868, "Ga–N": 2.215}}, "crystal": {"density_g_per_cm3": 1.199, "short_contacts_between_molecules_Å": {"S···H": 2.74, "O···H": 2.47, "C···H": 2.75}, "space_group": "P-1", "hall_symbol": "-P 1", "cell_Å_and_degrees": [10.712, 12.699, 16.977, 103.209, 103.984, 108.29], "fractional_sites": "Ga 0.0275 0.9464 0.6852; S 0.1103 0.8741 0.9629; S 0.2700 0.3390 0.6216; S 0.7413 0.4813 0.6527; O 0.1096 0.0506 0.7969; O 0.9948 0.0354 0.6145; O 0.0076 0.7890 0.6615; N 0.3043 0.2189 0.9641; N 0.2289 0.9894 0.6600; N 0.8034 0.8722 0.6715; C 0.4533 0.3498 0.9027; C 0.4027 0.2066 0.1094; C 0.2407 0.7239 0.9147; C 0.1603 0.7230 0.0415; C 0.3736 0.8914 0.0546; C 0.3649 0.5580 0.6194; C 0.1049 0.4632 0.5785; C 0.2586 0.5296 0.7336; C 0.8946 0.3989 0.7630; C 0.7558 0.5052 0.8220; C 0.6319 0.3058 0.7103; C 0.3357 0.9414 0.5442; C 0.3415 0.8709 0.7294; C 0.7615 0.0594 0.7101; C 0.5740 0.7581 0.5443; C 0.1798 0.9472 0.8929; C 0.1188 0.2392 0.6356; C 0.9015 0.6133 0.6916; C 0.3116 0.2992 0.9135; C 0.3753 0.2841 0.0564; C 0.1583 0.1435 0.9468; C 0.1023 0.0270 0.8732; C 0.1150 0.1141 0.6071; C 0.8768 0.7056 0.6525; C 0.2294 0.8005 0.9943; C 0.2450 0.4787 0.6397; C 0.7601 0.4215 0.7430; C 0.2080 0.9123 0.5732; C 0.3464 0.9921 0.7295; C 0.7513 0.9446 0.7265; C 0.7275 0.8407 0.5776; C 0.2500 0.1107 0.6621; C 0.7971 0.7666 0.6964; H 0.4496 0.4062 0.8622; H 0.4805 0.2786 0.8707; H 0.5386 0.4038 0.9644; H 0.4558 0.2596 0.1780; H 0.4698 0.1644 0.0881; H 0.3057 0.1363 0.1035; H 0.3058 0.6756 0.9341; H 0.2892 0.7767 0.8789; H 0.1367 0.6595 0.8710; H 0.2285 0.6796 0.0659; H 0.1441 0.7754 0.0966; H 0.0581 0.6543 0.9983; H 0.4462 0.8477 0.0704; H 0.3665 0.9410 0.1146; H 0.4195 0.9548 0.0245; H 0.3532 0.5249 0.5509; H 0.4671 0.5640 0.6585; H 0.3644 0.6469 0.6332; H 0.1016 0.5505 0.5833; H 0.0153 0.4125 0.5939; H 0.0912 0.4187 0.5113; H 0.2462 0.6144 0.7447; H 0.3619 0.5447 0.7771; H 0.1782 0.4703 0.7510; H 0.9026 0.3599 0.8149; H 0.9878 0.4808 0.7847; H 0.8962 0.3377 0.7059; H 0.7638 0.4685 0.8752; H 0.6565 0.5174 0.8068; H 0.8423 0.5923 0.8457; H 0.6322 0.2654 0.7614; H 0.6326 0.2430 0.6537; H 0.5346 0.3211 0.6934; H 0.3078 0.8793 0.4795; H 0.4247 0.9330 0.5870; H 0.3715 0.0308 0.5404; H 0.4195 0.8800 0.7890; H 0.3667 0.8271 0.6750; H 0.2372 0.8136 0.7253; H 0.6878 0.0456 0.6473; H 0.8679 0.1098 0.7130; H 0.7353 0.1123 0.7597; H 0.5276 0.7503 0.4768; H 0.5601 0.6687 0.5450; H 0.5127 0.7895 0.5803; H 0.2930 0.0007 0.9234; H 0.1599 0.8805 0.8320; H 0.1244 0.2638 0.7035; H 0.0223 0.2408 0.5955; H 0.9372 0.6504 0.7624; H 0.9844 0.5918 0.6731; H 0.2825 0.3724 0.9429; H 0.2314 0.2485 0.8498; H 0.3138 0.3314 0.0813; H 0.4760 0.3522 0.0647; H 0.0887 0.1908 0.9321; H 0.1475 0.1224 0.0048; H 0.9918 0.9811 0.8684; H 0.1082 0.0900 0.5385; H 0.8136 0.6603 0.5829; H 0.1213 0.9192 0.5272; H 0.1718 0.8213 0.5736; H 0.3401 0.0402 0.7903; H 0.4471 0.0444 0.7245; H 0.8137 0.9635 0.7937; H 0.6419 0.8913 0.7184; H 0.7834 0.8005 0.5420; H 0.7413 0.9242 0.5655; H 0.3384 0.1493 0.6408; H 0.2766 0.1629 0.7298; H 0.6883 0.7060 0.6814; H 0.8496 0.7968 0.7669"}, "gas": {"Ga(C11H24NOS)3": {"search": "The learned potential OrbMol-v2 relaxed 40 shaken starts, with any groups turned, and no other isomer tried. DFT relaxed the shape that it has in the crystal's start, and the potential's lowest. The first ended lower, by 0.3 kJ/mol.", "ligand_atoms_at_bonding_distance": "Ga has 2 N and 3 O", "dipole_D": 0.46, "structure_Å": "Ga -1.119 -0.010 0.451; S 3.596 -1.387 -0.108; S -3.856 3.280 -2.714; S 0.991 -3.457 4.242; O 0.279 0.827 -0.443; O -2.601 1.134 0.444; O -0.845 -1.753 1.087; N 2.188 1.650 -2.542; N -2.111 -0.775 -1.382; N -0.706 0.569 2.544; C 0.365 2.074 -4.191; C 4.393 0.931 -3.459; C 2.842 -3.991 -0.787; C 5.260 -3.474 -0.333; C 4.201 -2.727 -2.482; C -4.229 5.476 -4.195; C -4.223 5.862 -1.714; C -2.062 5.409 -2.929; C 3.499 -4.389 3.466; C 3.357 -1.954 4.085; C 3.101 -3.718 5.855; C -4.233 -2.002 -2.098; C -0.836 -2.870 -1.996; C -0.787 3.090 2.325; C -1.884 0.749 4.808; C 1.991 -0.874 -0.805; C -3.068 2.876 -1.124; C 0.644 -2.998 2.506; C 1.019 2.478 -2.873; C 3.372 2.053 -3.308; C 2.456 1.620 -1.103; C 1.660 0.554 -0.332; C -3.192 1.378 -0.814; C -0.404 -1.881 2.424; C 3.968 -2.976 -0.990; C -3.561 5.104 -2.867; C 2.837 -3.361 4.387; C -3.278 -1.608 -0.974; C -1.222 -1.445 -2.368; C 0.028 1.857 2.686; C -1.996 0.551 3.298; C -2.515 0.544 -1.917; C 0.179 -0.555 2.927; H -0.541 2.675 -4.370; H 0.074 1.012 -4.159; H 1.034 2.212 -5.054; H 5.281 1.290 -4.003; H 3.955 0.091 -4.019; H 4.727 0.546 -2.483; H 3.113 -4.948 -1.267; H 1.900 -3.647 -1.238; H 2.660 -4.182 0.281; H 5.573 -4.420 -0.805; H 6.075 -2.743 -0.456; H 5.117 -3.658 0.743; H 4.450 -3.679 -2.982; H 5.030 -2.023 -2.641; H 3.303 -2.319 -2.972; H -5.307 5.252 -4.174; H -3.776 4.926 -5.034; H -4.104 6.555 -4.382; H -4.105 6.948 -1.867; H -3.763 5.614 -0.746; H -5.297 5.633 -1.657; H -1.908 6.492 -3.079; H -1.585 4.872 -3.762; H -1.548 5.128 -1.997; H 4.594 -4.365 3.601; H 3.291 -4.167 2.408; H 3.140 -5.405 3.686; H 4.447 -1.919 4.259; H 2.879 -1.207 4.737; H 3.191 -1.670 3.034; H 4.186 -3.711 6.045; H 2.715 -4.721 6.096; H 2.628 -2.990 6.532; H -5.034 -2.632 -1.684; H -3.732 -2.583 -2.888; H -4.712 -1.129 -2.567; H -0.028 -3.206 -2.664; H -1.674 -3.574 -2.116; H -0.487 -2.926 -0.955; H -1.585 3.296 3.054; H -1.247 2.973 1.334; H -0.119 3.964 2.309; H -2.894 0.727 5.244; H -1.299 -0.044 5.297; H -1.435 1.719 5.068; H 2.021 -0.886 -1.907; H 1.206 -1.552 -0.438; H -1.994 3.127 -1.151; H -3.547 3.436 -0.306; H 1.575 -2.675 2.009; H 0.258 -3.878 1.969; H 1.302 3.559 -2.900; H 0.298 2.355 -2.055; H 3.850 2.950 -2.847; H 3.036 2.364 -4.309; H 2.251 2.612 -0.638; H 3.524 1.403 -0.944; H 2.002 0.641 0.729; H -4.273 1.119 -0.768; H -1.259 -2.174 3.075; H -3.816 -1.037 -0.201; H -2.871 -2.497 -0.473; H -0.324 -0.809 -2.439; H -1.707 -1.432 -3.365; H 0.899 1.789 2.018; H 0.419 1.940 3.720; H -2.480 -0.413 3.079; H -2.636 1.318 2.843; H -3.166 0.445 -2.804; H -1.588 1.047 -2.236; H 0.363 -0.587 4.014; H 1.148 -0.387 2.426"}}}, "run_times": ["r²SCAN single point on a molecule, to choose its spin, in VASP (115 atoms): 154 s on 32 vCPUs (AMD EPYC).", "rev-vdW-DF2 relaxation of a crystal and its cell in VASP (230 atoms): 1,142 s on 32 vCPUs (AMD EPYC).", "single points on a crystal, up to r²SCAN+rVV10, in VASP (230 atoms): 1,212 s on 32 vCPUs (AMD EPYC).", "single points on a crystal, up to PBE0, in VASP (230 atoms): 6,677 s on 32 vCPUs (AMD EPYC).", "rev-vdW-DF2 single point on a molecule in its crystal's shape, in VASP (115 atoms): 489 s on 32 vCPUs (AMD EPYC).", "a search of a molecule's shapes, with the learned potential OrbMol-v2 (115 atoms): 611 s on 8 vCPUs (Intel Xeon).", "rev-vdW-DF2 relaxation of a molecule in VASP, 2 runs (115 atoms): 1,284 to 4,477 s each on 32 vCPUs (AMD EPYC).", "single points on a molecule, up to r²SCAN+rVV10, in VASP (115 atoms): 961 s on 32 vCPUs (Intel Xeon).", "single points on a molecule, up to PBE0, in VASP (115 atoms): 3,124 s on 32 vCPUs (AMD EPYC)."]}